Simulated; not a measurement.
{"formula": "C11H6N2O", "space_group": "P2_1/c", "property": "spin–orbit splittings at the band edges", "method": {"name": "r²SCAN with spin–orbit coupling", "program": "dft", "known_error": "In our tests on 11 semiconductors with no atom heavier than tellurium, r²SCAN's split-off energies were typically 5% under the measured ones (in Carrier and Wei, arXiv:cond-mat/0403409), while its gaps are usually too narrow, and its spin splittings have had only one test against measurement (Sakano et al., arXiv:1205.3005)."}, "notes": ["The bands, and so the gap, were made self-consistent with spin–orbit coupling, with no atom moved.", "The crystal has an inversion, which with time reversal keeps every level twofold, so no band's spins are split.", "Coordinates of k are in the reciprocal axes of the conventional cell.", "The remaining notes are on the crystal's structure and ground state.", "In a crystal of molecules, the gap in r²SCAN+rVV10 was typically 35 to 45% narrower than by G₀W₀ in our tests."], "values": {"r²SCAN_gap_without_the_coupling_eV": 2.97, "r²SCAN_gap_with_the_coupling_eV": 2.97, "valence_top_at": "zone-boundary point k = (0.5, 0.5, −0.5)", "conduction_bottom_at": "near k = (0, 0.46, 0)", "valence_spin_splitting_meV": 0, "valence_spin_splitting_coefficient_α_eV_Å": 0, "conduction_spin_splitting_meV": 0, "conduction_spin_splitting_coefficient_α_eV_Å": 0}, "structure": {"cell": {"a": 3.817, "b": 6.823, "c": 33.663, "beta": 94.78}, "sites": [["C", "4e", 0.0555, 0.1872, 0.0517], ["C", "4e", 0.0622, 0.5073, 0.1389], ["C", "4e", 0.1061, 0.6776, 0.2026], ["C", "4e", 0.1239, 0.1586, 0.6156], ["C", "4e", 0.1259, 0.7283, 0.4868], ["C", "4e", 0.1212, 0.1682, 0.3791], ["C", "4e", 0.1828, 0.5105, 0.1797], ["C", "4e", 0.2858, 0.7341, 0.0181], ["C", "4e", 0.3121, 0.1839, 0.1332], ["C", "4e", 0.3681, 0.1477, 0.6969], ["C", "4e", 0.4322, 0.1912, 0.1732], ["H", "4e", 0.0417, 0.5515, 0.4357], ["H", "4e", 0.3385, 0.174, 0.0493], ["H", "4e", 0.3675, 0.0559, 0.1159], ["H", "4e", 0.4316, 0.7031, 0.0458], ["H", "4e", 0.4198, 0.5683, 0.3136], ["H", "4e", 0.4597, 0.1437, 0.7281], ["O", "4e", 0.0108, 0.6494, 0.9224], ["N", "4e", 0.037, 0.6843, 0.7204], ["N", "4e", 0.2706, 0.3003, 0.3939]], "relaxed_in": "r²SCAN+rVV10", "starting_structure": "a measured one from the Crystallography Open Database"}, "ground_state": {"method": "r²SCAN+rVV10", "program": "dft", "energy_above_hull_meV_per_atom": 441, "magnetic_order": "none"}, "notes_on_the_results": {"notes": ["Without the coupling, neither edge is a threefold level that lies clear of the other bands, so no split-off energy is given.", "The remaining notes are on the crystal's structure and ground state.", "Its volume ends 6% smaller than in the measured structure from which it began. The calculation leaves out thermal and zero-point expansion."]}, "run_times": {"this_property": ["r²SCAN single point, 2 runs (80 atoms): 15 s (18 k-points) and 17 s (48 k-points) on 16 vCPUs (Intel Xeon).", "r²SCAN single point with band energies, 6 runs (80 atoms, 18 k-points): from 9 s (bands at 20 k-points) to 50 s (bands at 43 k-points) on 16 vCPUs, summing to 2.2 min.", "r²SCAN+SOC single point with band energies (80 atoms, 18 k-points, with a search for the band edges over many further k-points): 58 s on 16 vCPUs (Intel Xeon).", "Together these used 59 vCPU-minutes."]}}